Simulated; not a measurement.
{"formula": "CdB2O2(OH)4", "space_group": "C2/c", "property": "electric field gradients and quadrupole couplings", "method": {"name": "r²SCAN", "program": "dft", "known_error": "In our tests on 74 crystals, 83 quadrupole couplings of various elements lay typically 10% from the measured ones, and within 25% four times in five, though small ones can be far off."}, "notes": ["The gradients are for atoms at rest. Vzz is the tensor's principal value of largest size. A coupling is the size of eQVzz/h, for the isotope's tabulated quadrupole moment Q (Stone, IAEA, INDC(NDS)-0833, 2021). A site's number counts its element's sites in the structure's order.", "Our tests had no ²H. Where water or a CH₃, NH₃ or NH₄ group turns, a measured coupling is an average, and can be far smaller.", "The remaining notes are on the crystal's structure and ground state.", "The gap in r²SCAN is typically 20 to 30% too narrow, by our tests."], "caution": "Some of these results are doubtful; see the notes after them.", "values": {"sites": {"Cd": {"Vzz_1e21_V_per_m2": -6.2, "asymmetry": 0.44}, "H1": {"Vzz_1e21_V_per_m2": 3.34, "asymmetry": 0.09, "isotope": "2H", "quadrupole_coupling_size_MHz": 0.231, "highest_NQR_line_MHz": 0.179}, "H2": {"Vzz_1e21_V_per_m2": 4.0, "asymmetry": 0.1, "isotope": "2H", "quadrupole_coupling_size_MHz": 0.276, "highest_NQR_line_MHz": 0.214}, "B": {"Vzz_1e21_V_per_m2": 0.32, "asymmetry": 0.24, "Vzz_axis": "towards a neighbouring O", "isotope": "11B", "quadrupole_coupling_size_MHz": 0.315, "highest_NQR_line_MHz": 0.159}, "O1": {"Vzz_1e21_V_per_m2": 9.76, "asymmetry": 0.88, "isotope": "17O", "quadrupole_coupling_size_MHz": 6.04, "highest_NQR_line_MHz": 1.63}, "O2": {"Vzz_1e21_V_per_m2": -12.4, "asymmetry": 0.97, "isotope": "17O", "quadrupole_coupling_size_MHz": 7.65, "highest_NQR_line_MHz": 2.03}, "O3": {"Vzz_1e21_V_per_m2": -8.28, "asymmetry": 0.96, "isotope": "17O", "quadrupole_coupling_size_MHz": 5.13, "highest_NQR_line_MHz": 1.37}}}, "structure": {"cell": {"a": 9.801, "b": 9.304, "c": 4.465, "beta": 94.45}, "sites": [["Cd", "4e", 0, 0.2083, 0.25], ["H", "8f", 0.1108, 0.4764, 0.3496], ["H", "8f", 0.2024, 0.2857, 0.7201], ["B", "8f", 0.2075, 0.0699, 0.8054], ["O", "8f", 0.1386, 0.4182, 0.1815], ["O", "8f", 0.1432, 0.2031, 0.6866], ["O", "8f", 0.1653, 0.0513, 0.112]], "relaxed_in": "r²SCAN", "starting_structure": "a guess, made by putting other elements into another crystal's structure, and relaxing or resizing it with learned potentials"}, "ground_state": {"method": "r²SCAN", "program": "dft", "energy_above_hull_meV_per_atom": 4, "magnetic_order": "none"}, "notes_on_the_results": {"notes": ["By Löwdin's projections, B's p orbital along the axis of Vzz holds 0.58 electrons, and the two across it 0.59 each on average. These counts move charge from anions to cations, so they compare only between sites with like neighbours, and to about 0.03 electron. In our tests an imbalance of under 0.2 electron followed the gradient poorly.", "Where the asymmetry is near 1, Vzz's sign and axis say little."]}, "run_times": {"this_property": ["r²SCAN single point with electric field gradients (26 atoms, 192 k-points): 8 s on 16 vCPUs (Intel Xeon).", "r²SCAN single point (26 atoms, 192 k-points): 17 s on 16 vCPUs (Intel Xeon).", "Together these used 6.7 vCPU-minutes."]}}